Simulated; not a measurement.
{"formula": "AgCoF3", "space_group": "R-3c", "property": "surface energy and band edges", "of": {"face": "(1 0 -1 4)", "termination": "F, with AgCoF at 1.16 Å beneath it as cut"}, "method": {"name": "r²SCAN+U (U = 2.3 eV on Co) on a slab, with HSE06 for the band edges that are marked so", "program": "dft", "known_error": "Magnets with a gap are untested, and on ten faces of other crystals ionisation energies were on average 0.8 eV too low in r²SCAN and 0.4 eV off in HSE06, and up to 1.7 and 1.1 too low. No slab in those tests had a U."}, "notes": ["The slab was started in the crystal's magnetic order, and no other was tried at the face.", "The moments are sizes, for each element's outermost atoms, however deep those lie. Each is within a sphere whose radius is about 0.4 of its atom's shortest bond, so a change in that bond at the face changes the value by that alone.", "The cut breaks 8.8 Co–F (2.04 Å) bonds per nm², besides 17.7 Ag–F (2.82 Å) contacts, for the two new faces together.", "The slab is bare and stoichiometric. A learned potential (PET-OMat) chose its cut and starting positions, from which r²SCAN+U relaxed it, with its middle held. A reconstruction may have been missed.", "The remaining notes are on the crystal's structure and ground state.", "In our tests on five chlorides and bromides, the gap in r²SCAN with a U was up to 1.5 eV too narrow. We have tested no fluoride, whose gap may be several eV too narrow.", "r²SCAN+U can choose the wrong magnetic order, or give one to a crystal that really has none."], "caution": "Some of these results are doubtful; see the notes after them.", "values": {"surface_energy_J_per_m2": 0.61, "ionisation_energy_eV": 6.59, "electron_affinity_eV": 4.56, "ionisation_energy_hse06_eV": 7.1, "electron_affinity_hse06_eV": 4.07, "gap_at_face_eV": 2.03, "tensile_surface_stress_averaged_over_directions_N_per_m": 0.7, "outer_atoms_move_out_from_slab_middle_A": {"F": -0.31}, "moment_within_spheres_of_topmost_atoms_μB": {"Co": 2.58}, "their_moment_within_spheres_in_the_crystal_μB": {"Co": 2.64}}, "structure": {"cell": {"a": 5.689, "c": 13.441}, "sites": [["Ag", "6a", 0, 0, 0.25], ["Co", "6b", 0, 0, 0], ["F", "18e", 0.4185, 0, 0.25]], "relaxed_in": "r²SCAN+U (U = 2.3 eV on Co)", "starting_structure": "a calculated one from the Alexandria database", "slab": {"atoms": 60, "thickness_A": 16.7, "surface_cell": {"a": 5.69, "b": 7.95, "gamma": 90.0}}}, "ground_state": {"method": "r²SCAN+U", "program": "dft", "energy_above_hull_meV_per_atom": 0, "magnetic_order": "antiferromagnetic"}, "notes_on_the_results": {"notes": ["In HSE06 the crystal and the slab may have their open shells in different states, so its band edges are less sure.", "The surface stress isn't converged with thickness: a thinner slab gives 0.5 N/m.", "In the slab's middle, the orbitals that have a U started from the crystal's own filling. Near its faces they went on from a thinner slab's, which had started from that too. The free atoms were slightly shaken. Some or all of the outer Co ions ended in another filling than the crystal's. The outer ions' other fillings weren't searched, and one may lie lower."]}, "run_times": {"this_property": ["The learned potential PET-OMat, first guess at the structure, which DFT may not use (10 atoms): 9 s on 4 vCPUs (Intel Xeon).", "The learned potential PET-OMat, screening and relaxations of candidate slabs, 3 runs (at most 96 atoms): from 2.0 min (1 face) to 2.8 min (13 faces) on 16 vCPUs, summing to 6.9 min.", "r²SCAN+U relaxation in a fixed cell, 9 runs (spin-polarised): from 17 s (10 atoms, 112 k-points, 5 steps) to 2.5 min (60 atoms, 9 k-points, cell with vacuum, 6 steps) on 16 vCPUs (AMD EPYC), summing to 12 min.", "r²SCAN+U single point, 3 runs (10 atoms, spin-polarised): from 16 s to 30 s (both of those: 108 k-points) on 4 vCPUs, summing to 73 s.", "r²SCAN+U single point, 10 runs (spin-polarised, cell with vacuum): from 19 s (30 atoms, 9 k-points) to 86 s (60 atoms, 12 k-points) on 16 vCPUs (AMD EPYC), summing to 8.6 min.", "r²SCAN+U single point with band energies, 3 runs (spin-polarised, cell with vacuum): from 2.5 min (50 atoms, 16 k-points, bands at 38 k-points) to 2.8 min (60 atoms, 12 k-points, bands at 29 k-points) on 16 vCPUs (AMD EPYC), summing to 8.0 min.", "r²SCAN+U single point with band energies (10 atoms, 4×4×4 k-mesh, bands at 1 k-point, spin-polarised): 5 s on 4 vCPUs (AMD EPYC).", "HSE06 single point (10 atoms, 4×4×4 k-mesh, spin-polarised): 27 s on 16 vCPUs (AMD EPYC).", "HSE06 single point, 3 runs (spin-polarised, cell with vacuum): from 69 min (30 atoms, 9 k-points) to 78 min (40 atoms, 6 k-points) on 16 vCPUs (AMD EPYC), summing to 3.6 h.", "Together these used 68 vCPU-hours.", "These runs were for 3 cuts of its faces together."]}}